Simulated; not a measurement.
{"formula": "Cs2LiVO4", "space_group": "Cmc2_1", "property": "refractive index and optical absorption", "method": {"name": "r²SCAN by independent particles, moved to HSE06's gap, without excitons, local fields, phonons or spin–orbit coupling", "program": "dft", "known_error": "In our tests on 54 crystals with direct gaps over 1.2 eV, it missed the refractive index measured below the gap by 3% on average, while Abbe numbers were about a quarter too high, and absorption near the edge was often only half the measured."}, "notes": ["The onsets share the error of HSE06's gap. In our tests on 35 oxides of early transition metals to which it gave over 4 eV, HSE06's gap was always wider than the measured one, mostly an edge of absorption, by 1.0 eV on average.", "Coordinates of k are in the reciprocal axes of the conventional cell.", "The remaining notes are on the crystal's structure and ground state.", "In a chromate or an alkali metal's vanadate, the gap in r²SCAN can be too wide, as four were by 15 to 23% in our tests."], "structure": {"cell": {"a": 6.029, "b": 12.244, "c": 8.2}, "sites": [["Cs", "4a", 0, 0.0704, 0], ["Cs", "4a", 0, 0.3935, 0.1363], ["Li", "4a", 0, 0.2044, 0.4144], ["V", "4a", 0, 0.2999, 0.6961], ["O", "4a", 0, 0.1629, 0.6508], ["O", "4a", 0, 0.3612, 0.5084], ["O", "8b", 0.2344, 0.3356, 0.8021]], "relaxed_in": "r²SCAN", "starting_structure": "a measured one from the Crystallography Open Database"}, "values": {"refractive_index_at_long_wavelengths": 1.78, "electronic_permittivity": 3.16, "refractive_index_at_589_nm": 1.81, "refractive_index_at_589_nm_by_polarisation": {"along a": 1.81, "along b": 1.8, "along c": 1.82}, "birefringence_at_long_wavelengths": 0.013, "birefringence_at_589_nm": 0.015, "abbe_number": 36, "onset_of_direct_absorption_at_1_per_μm_eV": 5.7, "onset_above_band_gap_eV": 0.07, "onset_of_direct_absorption_at_10_per_μm_eV": 5.76, "direct_absorption_at_589_nm_per_μm": 0, "efficiency_of_an_ideal_solar_cell_0.5_μm_thick_by_direct_absorption_percent": 0.0}, "measured": ["The measured optical gap is 3.7 eV, at an unstated temperature, by diffuse reflectance, on a polycrystalline sample, taken here to be of the form with space group Cmc2_1 (Han et al., Scientific Reports, 2017).", "A measured optical gap includes the effect of vibrations, which usually narrow it, by as much as 1 eV in the widest gaps. The exciton's binding lowers it too, and only some calculations include that. It can lie above a calculated one where the gap is indirect or forbidden, or where it is read from a Tauc plot, which depends on the kind of transition that is assumed."], "ground_state": {"method": "r²SCAN", "program": "dft", "energy_above_hull_meV_per_atom": 0, "magnetic_order": "none"}, "notes_on_the_results": {"notes": ["Every transition is moved up by 1.23 eV, which makes the least direct gap 5.70 eV, as in HSE06. The band gap in HSE06 is 5.63 eV, and without phonons nothing is absorbed between the two.", "The transition across r²SCAN's least direct gap, at a point near k = (0, 0.57, 0), is weak: its Kane energy 2|p|²/m is 0.18 eV, as a mean over polarisations (0.54 along a, 0.00 along b and 0.00 along c). The first transition at that point whose mean Kane energy is 1 eV or more lies 1.48 eV higher. But absorption is strong just above that gap, so the transition across the least direct gap doesn't describe the edge.", "The polarisations' onsets lie close together: their spread, from where one reaches 1 per μm to where all do, is 0.05 eV.", "Up to 13 eV, the mean ε₂, smoothed, has peaks of 4.6 at 6.0 eV, 2.9 at 7.3 eV, 4.3 at 8.3 eV and 5.2 at 8.9 eV."]}, "run_times": {"this_property": ["HSE06 single point with band energies (16 atoms, 3×3×3 k-mesh, bands at 6 k-points): 24 s on 16 vCPUs (AMD EPYC).", "r²SCAN single point with independent-particle optics, 2 runs (16 atoms, 72 k-points): 28 s (1 k-point for the optics, 42 empty bands) and 5.0 min (70 empty bands) on 4 vCPUs (AMD EPYC).", "Together these used 28 vCPU-minutes."]}}